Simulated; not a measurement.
{"formula": "CdSnAs2", "space_group": "I-42d", "property": "optical response and colour of a metal", "method": {"name": "r²SCAN+rVV10", "program": "dft", "known_error": "In our tests on 21 metals, its reflectance near 633 nm missed the measured one by 4 percentage points in the median, but by 19 to 28 in copper, TiN and AuAl₂, and in an earlier test by 38 in VN."}, "notes": ["The spectrum is that of independent particles, without local fields or spin–orbit coupling. The free electrons' damping isn't calculated, but taken as 0.1 eV. The transitions between bands are smeared by 0.1 eV, and their lifetimes, which would smooth peaks and dips, are left out.", "A reflectance is a flat surface's at normal incidence, and the colour is that of its mirror reflection in daylight. They and ε are means over polarisations. The film is free-standing and has that mean ε, and the sunlight is AM1.5G. The sphere is far smaller than the wavelength, and a value for a range is a mean over photon energy. The dip is the lowest clear local minimum from 390 to 750 nm, and its place is only rough."], "caution": "Some of these results are doubtful; see the notes after them.", "values": {"unscreened_plasma_energy_of_free_electrons_eV": null, "polarisation_of_plasmon_and_onset": "none, as they are those of the mean ε", "lowest_plasmon_eV": null, "interband_onset_eV": null, "reflectance_percent": {"450 nm": 34, "550 nm": 38, "633 nm": 43, "650 nm": 43}, "permittivity_at_633_nm": {"ε1": 13, "ε2": 14}, "dip_in_reflectance": {"wavelength_nm": 490, "reflectance_percent": 33}, "interband_ε2": {"0.5 eV": 2.5, "0.75 eV": 2.6, "1 eV": 3.0, "1.25 eV": 3.7, "1.5 eV": 5.3, "2 eV": 14, "3 eV": 8.5, "5 eV": 12}, "colour_CIELAB": {"L*": 68, "a*": 4, "b*": 5, "C*": 7}, "sunlight_absorbed_by_an_opaque_piece_percent": 62, "daylight_through_a_10_nm_film_percent": 36, "width_of_hyperbolic_range_eV": 0.0, "absorption_of_a_small_sphere_in_water_um2_per_um3": {"400 to 700 nm": 9.6, "700 to 1350 nm": 1.7}, "mean_interband_ε2_from_800_to_2500_nm": 3.3}, "structure": {"cell": {"a": 6.115, "c": 11.967}, "sites": [["Cd", "4a", 0, 0, 0], ["Sn", "4b", 0, 0, 0.5], ["As", "8d", 0.2541, 0.25, 0.125]], "relaxed_in": "r²SCAN+rVV10", "starting_structure": "a calculated one from the Materials Project"}, "measured": ["The measured band gap is 0.26 eV, at an unstated temperature, from conductivity and the Hall effect, on a polycrystal, taken here to be of the form with space group I-42d (Matyáš and Höschl, Czechoslovak Journal of Physics, 1962).", "A measured gap includes the effects of vibrations and of spin–orbit coupling, which usually narrow it, and an optical one is lower again by the exciton's binding. Where the gap is indirect, a value that isn't said to be direct or indirect may be the lowest direct gap."], "ground_state": {"method": "r²SCAN+rVV10", "program": "dft", "energy_above_hull_meV_per_atom": 0, "magnetic_order": "none"}, "notes_on_the_results": {"notes": ["A gap has been measured in this crystal, though the bands that are used here have none. So it may really be no metal, and the results hold only for the calculated state.", "In this method it is a semimetal, whose few free carriers depend on how the Fermi level is smeared. Their plasma energy comes out about 0.2 eV, which is too rough to count as a value, and the plasmon gets none either.", "Up to 8 eV, the mean ε₂ of the transitions between bands has local peaks of 14 at 2.0 eV and 15 at 4.2 eV. It is already over 1 at 0.3 eV, the lowest energy that is looked at, so no onset is given.", "The absorption of a small sphere of it in water has no strong, clear peak between 0.5 and 5 eV, but rises to 46 μm² per μm³ by 5 eV. The sphere's plasmon needs ε₁ near −3.5 and a small ε₂.", "From 4.57 eV to 4.80 eV, ε₁ is negative for one polarisation and positive for another, and that is the widest of several such stretches. But to count as hyperbolic it has to be larger in size than ε₂ in both, and no such range is 0.05 eV wide. Within that stretch it comes nearest at 4.64 eV, where ε is −0.95 + 15i across c and 0.52 + 11i along c.", "The remaining notes are on the crystal's structure and ground state.", "The ground state's bands, in r²SCAN+rVV10, touch or overlap only slightly, and that functional can close a real gap."]}, "run_times": {"this_property": ["r²SCAN+rVV10 single point with independent-particle optics (8 atoms, 245 k-points, 62 empty bands): 30 min on 4 vCPUs (AMD EPYC)."]}}